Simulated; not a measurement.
{"formula": "SrMg2As2", "space_group": "P-3m1", "property": "point defect", "of": {"defect": "Mg vacancy"}, "method": {"name": "r²SCAN+rVV10 supercell at one k-point, searched from several starting structures in PBEsol, corrected for its size, and set against HSE06's band edges", "program": "VASP 6.6.1, with our DFT code for the band edges and the permittivity, and pydefect 0.10.1 for the correction", "known_error": "This sort of defect wasn't checked systematically, but donors' levels deeper than 0.1 eV were 0.4 eV from measured ones on average, and anion vacancies' 0.6 eV, and localised holes were up to 0.8 eV too deep; formation energies were 0.5 eV off for Schottky and Frenkel pairs, nearly all in halides, and a like calculation of neutral oxygen vacancies was 0.8 eV off."}, "notes": ["Charges from +4 to −2 were calculated, in a supercell of 50 atoms whose images lie 10.6 Å apart. There, at one mean-value k-point, away from Γ, VASP relaxed 28 defect structures with PBEsol, and then, with r²SCAN+rVV10, the best at each charge that the defect held. A relaxation stops, often at its first step in the second functional, once it is predicted to gain under 4 meV more in the first or 8 meV in the second, and that gain is counted. One that runs out of steps may have up to 50 meV left. The size correction (after Kumagai and Oba) uses a static permittivity of 12.4 to 14.2 by axis.", "At a charge of 0 or above, the vacancy's holes can bond the anions around it in many ways. So further starting structures brought those anions together, or moved one towards the empty site. The most promising new structures, if any, were also relaxed in r²SCAN+rVV10, and count where it finds them clearly lower. A still lower one isn't ruled out.", "The remaining notes are on the crystal's structure and ground state.", "The gap in r²SCAN+rVV10 is typically 20 to 30% too narrow, by our tests."], "caution": "Some of these results are doubtful; see the notes after them.", "structure": {"cell": {"a": 4.401, "c": 7.385}, "sites": [["Sr", "1a", 0, 0, 0], ["Mg", "2d", "1/3", "2/3", 0.3715], ["As", "2d", "1/3", "2/3", 0.738]], "relaxed_in": "r²SCAN+rVV10", "starting_structure": "a calculated one from the Materials Project"}, "values": {"host_band_gap_eV": 1.95, "stable_charges": null, "transition_levels": [{"charges": "0/-1", "above_valence_band_eV": null, "below_conduction_band_eV": null}, {"charges": "-1/-2", "above_valence_band_eV": 0.54, "below_conduction_band_eV": 1.41}], "formation_energy_with_fermi_level_at_valence_band_top_eV": {"0": null, "-1": 2.68, "-2": 3.22}, "formation_energy_with_fermi_level_in_mid_gap_eV": 1.27, "growth_for_these_energies": {"favours_the_defect": "most", "chemical_potentials_from_elements_at_0_K_eV": {"Mg": -1.49}, "in_equilibrium_with": ["solid Sr₃As₄ from the Materials Project", "solid SrAs₃ from the Materials Project"]}, "opposite_growth": {"chemical_potentials_from_elements_at_0_K_eV": {"Mg": 0.0}, "in_equilibrium_with": ["elemental Mg"], "adds_to_formation_energy_eV": 1.49}, "unpaired_electrons": {"-1": 1, "-2": 0}}, "ground_state": {"method": "r²SCAN+rVV10", "program": "our DFT code", "energy_above_hull_meV_per_atom": 0, "magnetic_order": "none"}, "notes_on_the_results": {"notes": ["Aligned by the mean electrostatic potential, HSE06's valence-band top lies 0.21 eV below r²SCAN+rVV10's, and its conduction-band bottom 0.06 eV above r²SCAN+rVV10's, whose gap is 1.68 eV with the supercell's settings. Unless it is said below, a deep level stays put while those edges move, so its depth changes by that edge's shift.", "The level (0/−1) isn't given: a further hole may well be held like the one before it, but this method can't show how deeply. At the level (−1/−2) the hole is localised on a single As (one with 3 Mg and 3 Sr neighbours), though it is at the point of spreading. Its energy is taken from the orbital that it empties, in the distorted cell with that orbital filled, since r²SCAN would spread it out, and moves with the valence-band top from r²SCAN to HSE06. In our tests holes that spread this far over their neighbours came out 0.2 to 0.3 eV too deep in a cell of the usual size.", "At a charge of −2, its 4 nearest As (at first 2.67 to 2.71 Å away) move about 0.1 Å outwards, and its 3 nearest Mg (at first 3.17 Å away) move about 0.25 Å inwards. At a charge of +2, one As atom nearby moves 2.7 Å, into the empty site, and then has 3 As at 2.68 to 2.72 Å and 3 Mg at 3.18 to 3.22 Å. At a charge of −1 the defect has the localised hole. 45% of its orbital is on one As, with 19% in all on two more As, up to 4.5 Å away. The first As's 3 bonds to Mg, of 2.61 to 2.65 Å, lengthen by between 0.03 and 0.08 Å, and its 3 bonds to Sr, of 3.12 Å, lengthen by between 0.10 and 0.13 Å.", "At a charge of 0 it or the atoms near it can rearrange, but the best such structure that was found misses being stable by 0.48 eV where it comes nearest: its 4 nearest As (at first 2.67 to 2.71 Å away) move by up to 0.2 Å outwards and 0.7 Å inwards, and its 3 nearest Mg (at first 3.17 Å away) move by up to 0.6 Å outwards and 0.2 Å inwards, and two As have formed a bond of 2.72 Å.", "The following capture's numbers are only for information, and aren't settled, since the carrier is loosely trapped, and in GaN such a one's emission came out 0.8 eV too low. At a charge of −1 the defect can capture an electron from the conduction-band bottom, which frees 1.41 eV. The atoms then move, by 2.6 amu^½ Å in mass-weighted distance, and give 0.41 eV to phonons, so the emission peaks at 1.00 eV. Of that relaxation, 0.12 eV is the correction for the cell's size, mostly for the ions' polarisation beyond it. The motion and its forces are only those within the cell. By the forces that set off that motion, the phonons' mean energy is 26 meV, and so the Huang–Rhys factor is 16. That makes the band 0.24 eV wide at half its height in the cold, and 0.36 eV at 300 K. The two states' parabolas cross 0.61 eV up, which is the classical barrier to capture without light. Any error in HSE06's gap passes into these energies.", "These further numbers aren't settled. A state at a charge of +3 isn't counted, since this method can't put a further, loosely held hole on the same footing as the trapped first one. If it is counted, then by r²SCAN+rVV10's own states, at +4, +3, +2, +1, 0 and −2, without the trapped one, (+3/+2) lies 0.01 eV above the valence-band top, and (+2/−2) lies 0.19 eV above the valence-band top.", "Whether a charge more positive than 0 is stable isn't known, since that turns on an energy that this method can't give.", "These numbers aren't settled, and are only for information. The charges that came out stable are +2, −1 and −2. With the Fermi level at the valence-band top, the formation energy came out at 2.44 eV at a charge of +2, 3.32 eV at +1 and 2.63 eV or less at 0. A bound isn't a run's energy, but that of the next charge with a weakly bound carrier added. Counted from the valence-band top, the runs put the level (+2/−1) at 0.08 eV.", "With the Fermi level less than 0.34 eV below the conduction-band bottom its energy is below zero, so it would form until it had pushed the Fermi level back.", "At a charge of +2 it has in effect become As on Mg's site beside a vacancy of As. No barrier to that change was calculated, so a plain vacancy may persist, with other levels. Only the nearest neighbours are listed, so longer bonds may be left out."]}, "run_times": {"this_property": ["Our DFT code, r²SCAN single point, 2 runs (5 atoms): 6 s (75 k-points) and 7 s (375 k-points) on 4 vCPUs (AMD EPYC).", "Our DFT code, r²SCAN single point with band energies, 2 runs (5 atoms, 75 k-points): 7 s (bands at 25 k-points) and 9 s (bands at 69 k-points) on 4 vCPUs (AMD EPYC).", "Our DFT code, HSE06 single point with band energies (5 atoms, 75 k-points, bands at 4 k-points): 20 s on 16 vCPUs (AMD EPYC).", "Our DFT code, r²SCAN single point with band energies (5 atoms, 196 k-points, bands at 4 k-points): 6 s on 4 vCPUs (AMD EPYC).", "Our DFT code, r²SCAN DFPT Γ-point phonons, permittivity and Born charges with their ground state (5 atoms, 144 k-points, 320-point k-mesh for the density and further k-points of its own for the field's response): 20 s on 16 vCPUs (AMD EPYC).", "pydefect, finite-size charge corrections, 30 runs: 2 to 5 s each on 4 vCPUs, summing to 84 s.", "Its runs, timed or not, include those on the perfect crystal, and any on an element, but not those behind its hull of competing phases."]}}